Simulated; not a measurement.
{"formula": "MgAm6WO12", "space_group": "R-3", "property": "magnetic ground state among collinear orders", "method": {"name": "r²SCAN+U (U = 3 eV on W)", "program": "dft", "known_error": "On oxides and halides with a U in our tests, it told rightly whether a magnet has a net moment or is an antiferromagnet in 158 of 184, missed measured ordered moments by 0.3 μB on average, and gave an order to 10 of 11 that really have none."}, "notes": ["The moments are spins alone, and a site's is that within a sphere whose radius is about 0.4 of its atom's shortest bond. That holds only a third to three quarters of a 4d or 5d ion's spin.", "A label such as O1 counts that element's sites, in the structure's order.", "The values with spin–orbit coupling rest on a further run, with no atom moved and the spins started along c. All the others leave it out.", "Nearly all the compounds of Am from which the hull is built are copies of like elements' compounds, so a missing competing phase is likelier than usual.", "A partly filled 5f shell has several states in r²SCAN, and a calculation can end in one that is up to 0.1 eV per atom above the lowest, with another gap and another ranking of the magnetic orders. In our tests against measurement, r²SCAN bound trivalent americium too weakly, by about 0.8 eV for each Am atom, and tetravalent by 0.4. So it can make americium divalent where it really isn't.", "The moments on americium are the spins alone, without the orbital moment. In trivalent americium, the usual kind, the orbital moment cancels the spin, so americium may really have no moment.", "r²SCAN puts the filled 5f levels of americium too high and the empty ones too low, which can close a gap.", "The magnetic orders were compared without spin–orbit coupling, which is strong on W, and can change which is lowest."], "caution": "Some of these results are doubtful; see the notes after them.", "structure": {"cell": {"a": 9.876, "c": 10.549}, "sites": [["Mg", "3a", 0, 0, 0], ["Am", "18f", 0.0402, 0.2636, 0.188], ["W", "3b", 0, 0, 0.5], ["O", "18f", 0.0268, 0.1909, 0.8888], ["O", "18f", 0.0359, 0.1898, 0.4024]], "relaxed_in": "r²SCAN+U (U = 3 eV on W)", "starting_structure": "a guess, made by putting other elements into another crystal's structure, with its cell estimated from like compounds, by learned potentials and a fit to DFT's volumes"}, "values": {"magnetic_order": "antiferromagnetic", "kind_of_order_is_decided_in_this_method": false, "net_moment_μB_per_formula_unit": 0.0, "site_moments_μB": {"Am": [5.47, -5.47], "W": [0.5, -0.5], "O1": [0.07, -0.07]}, "with_spin_orbit": {"sizes_of_spin_moments_μB": {"Am": 5.27, "W": 0.48}}, "without_it_on_the_same_k_points": {"sizes_of_spin_moments_μB": {"Am": 5.47, "W": 0.5}}, "list_of_orders": [{"order": "the ground state's order (spins opposed in none of the Am–Am pairs at 3.57 Å, all of the Am–W pairs at 3.58 Å, all of the Am–Am pairs at 3.75 Å and none of the Am–W pairs at 4.09 Å)", "energy_meV_per_magnetic_atom": -1.1}, {"order": "parallel spins", "energy_meV_per_magnetic_atom": 0}, {"order": "Am opposed to W (spins opposed in none of the Am–Am pairs at 3.57 Å, all of the Am–W pairs at 3.58 Å, none of the Am–Am pairs at 3.75 Å and all of the Am–W pairs at 4.09 Å)", "energy_meV_per_magnetic_atom": 1.1}, {"order": "spins opposed in all of the Am–Am pairs at 3.57 Å, half of the Am–W pairs at 3.58 Å, all of the Am–Am pairs at 3.75 Å and half of the Am–W pairs at 4.09 Å", "energy_meV_per_magnetic_atom": 35}]}, "ground_state": {"method": "r²SCAN+U", "program": "dft", "energy_above_hull_meV_per_atom": 95}, "notes_on_the_results": {"notes": ["By their coarse meshes of k-points, the list's energies can be several meV off.", "The lowest calculated mixture of competing phases rests on the fitted energy of W, with which that metal's compounds are usually off by 0.1 eV for each of its atoms, and seldom by over 0.3. Alloys and other metal-rich compounds of W are left out in r²SCAN+U, and one of them might lower the mixture.", "The magnetic order is undecided, since the lowest states are too close to rank with confidence. One of them has a net moment of 38.0 μB per formula unit, and the values are for another. Spins are opposed in all of the Am–W pairs at 3.57 Å and in none of the Am–Am pairs at 3.59 Å.", "This is the lowest state found from 18 collinear starts. The list's distances and energies, per Am or W atom, are from rougher runs with fewer k-points, on the structure relaxed from parallel spins. With the two compared states relaxed and with the full k-points, this state lies 1.3 meV per Am or W atom below parallel spins. The list leaves out further states, from +4.5 up.", "The W ions lie on a symmetry axis and, by a rough count from the net moment, may have their d level partly filled, and no run started from a Jahn–Teller distortion that alternates from ion to ion. So r²SCAN+U could have missed a gap that needs such a distortion, or an order of the orbitals or charges.", "The electrons with a U may settle in several states, and this is the lowest that a search found in this cell.", "The crystal comes out as a metal with its U, which suits insulators: a U favours moments, and an order of charges or orbitals that would open a gap can be missed."]}}